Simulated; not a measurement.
{"formula": "Sr2ZnO3", "space_group": "Pnma", "property": "refractive index and optical absorption", "method": {"name": "r²SCAN by independent particles, moved to HSE06's gap, without excitons, local fields, phonons or spin–orbit coupling", "program": "dft", "known_error": "In our tests on 54 crystals with direct gaps over 1.2 eV, it missed the refractive index measured below the gap by 3% on average, while Abbe numbers were about a quarter too high, and absorption near the edge was often only half the measured."}, "notes": ["The remaining notes are on the crystal's structure and ground state.", "The gap in r²SCAN is typically 20 to 30% too narrow, by our tests."], "values": {"refractive_index_at_long_wavelengths": 1.89, "electronic_permittivity": 3.56, "refractive_index_at_589_nm": 1.92, "refractive_index_at_589_nm_by_polarisation": {"along a": 1.92, "along b": 1.94, "along c": 1.91}, "birefringence_at_long_wavelengths": 0.033, "birefringence_at_589_nm": 0.036, "abbe_number": 35, "onset_of_direct_absorption_at_1_per_μm_eV": 4.33, "onset_above_band_gap_eV": 0.03, "onset_of_direct_absorption_at_10_per_μm_eV": 5.16, "direct_absorption_at_589_nm_per_μm": 0, "efficiency_of_an_ideal_solar_cell_0.5_μm_thick_by_direct_absorption_percent": 0.0}, "structure": {"cell": {"a": 7.223, "b": 3.485, "c": 13.917}, "sites": [["Sr", "4c", 0.0911, 0.25, 0.2175], ["Sr", "4c", 0.2197, 0.25, 0.9514], ["Zn", "4c", 0.1122, 0.25, 0.6248], ["O", "4c", 0.0195, 0.25, 0.4], ["O", "4c", 0.1656, 0.25, 0.7667], ["O", "4c", 0.3631, 0.25, 0.571]], "relaxed_in": "r²SCAN", "starting_structure": "a guess, made by putting other elements into another crystal's structure, and relaxing or resizing it with learned potentials"}, "ground_state": {"method": "r²SCAN", "program": "dft", "energy_above_hull_meV_per_atom": 6, "magnetic_order": "none"}, "notes_on_the_results": {"notes": ["Every transition is moved up by 1.01 eV, which makes the least direct gap 4.30 eV, as in HSE06. That is also its band gap.", "The transition across r²SCAN's least direct gap, at Γ, is allowed: its Kane energy 2|p|²/m is 3.5 eV, as a mean over polarisations (4.9 along a, 0.00 along b and 5.5 along c). That is summed over the 2 transitions within about 0.03 eV of the lowest. Another strong transition lies only 0.12 eV higher, and isn't counted.", "Some polarisation reaches 1 per μm at 4.31 eV, and at 4.43 eV all of them do, a spread of 0.12 eV. By axis, it is first reached at 4.32 eV along a, 4.43 eV along b and 4.31 eV along c.", "Up to 11 eV, the mean ε₂, smoothed, has a peak of 4.7 at 9.3 eV.", "The onsets share the error of HSE06's gap. In our tests on crystals other than halides to which it gave 4 to 6 eV, HSE06 missed 14 measured band gaps by 0.4 eV on average, nearly always too narrow, and 28 edges of absorption by as much, either way."]}, "run_times": {"this_property": ["HSE06 single point (24 atoms, 24 k-points): 78 s on 16 vCPUs (AMD EPYC).", "r²SCAN single point with independent-particle optics, 2 runs (24 atoms, 60 k-points): 20 s (1 k-point for the optics, 79 empty bands) and 7.2 min (114 empty bands) on 4 vCPUs (AMD EPYC).", "Together these used 51 vCPU-minutes."]}}